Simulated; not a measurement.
{"formula": "Cu2ZnSnTe3Se", "space_group": "Cm", "property": "Seebeck coefficient against doping and temperature", "of": {"carriers": "holes"}, "method": {"name": "Boltzmann equation at a constant relaxation time, on r²SCAN's bands with spin–orbit coupling and without rVV10", "program": "The DFT code and BoltzTraP2 26.3.1", "known_error": "In our tests on six undoped semimetals at 300 K, it had the wrong sign in four, and missed the measured coefficients by 9 to 177 μV/K. In later tests with the DFT code on ScAs and WSi₂, whose bands overlap by over 1 eV, it had the right signs, and missed their small coefficients by up to 7 μV/K. Our only test on a doped crystal whose bands overlap by over 0.1 eV in r²SCAN was Cu₃SbSe₄, which is really a semiconductor, and there it missed measured coefficients by up to 340 μV/K."}, "notes": ["BoltzTraP2 interpolated the bands from 561 k-points that symmetry leaves distinct, and misses further points near the edges by about 1 meV.", "Each mass is that of one parabolic band with as many holes and the same conductivity or Seebeck coefficient. Those are of the holes alone, and count the undoped crystal's own among them.", "The values without an axis are for grains of all orientations side by side. In so low a symmetry the axes are the conductivity's principal ones, which are found anew at each doping and temperature.", "While one sign of carrier conducts, the coefficient depends on how the relaxation time changes with energy, and not on its length. The second set of values has scattering in proportion to the density of states, which in doped crystals missed measurements by more, nearly always falling short, and sometimes had the wrong sign. Among undoped semimetals it had the measured sign in CoSi, NbP, NbAs, TaAs and ScAs, but on r²SCAN's bands not in Fe₂VAl.", "Doping only moves the Fermi level in the static crystal's bands, which is crude at 10²¹ per cm³. Phonon drag and polarons are left out, and whether the crystal can be so doped or so heated isn't calculated.", "The remaining notes are on the crystal's structure and ground state.", "r²SCAN+rVV10 puts Cu's and Ag's filled d levels too high, so such a compound's gap is typically 0.6 to 1.1 eV too narrow, and can close."], "caution": "Some of these results are doubtful; see the notes after them.", "values": {"net_doping_per_cm3": [1e+18, 1e+19, 1e+20, 1e+21], "seebeck_coefficient_microvolt_per_K": {"300 K": [6, 14, 54, 41], "600 K": [-6, 4, 74, 80], "900 K": [-11, -3, 64, 111]}, "seebeck_coefficient_with_scattering_by_density_of_states_microvolt_per_K": {"300 K": [-64, -61, -7, 11], "600 K": [-58, -59, -44, 18], "900 K": [-49, -50, -49, 17]}, "seebeck_coefficient_by_axis_microvolt_per_K": {"best conducting": {"300 K": [13, 20, 54, 40], "600 K": [0, 10, 76, 80], "900 K": [-8, 0, 66, 112]}, "second": {"300 K": [-16, 27, 61, 39], "600 K": [-37, -28, 89, 75], "900 K": [-47, -40, 90, 104]}, "third": {"300 K": [19, -9, 44, 46], "600 K": [17, 26, 54, 87], "900 K": [27, 33, 33, 120]}}, "conductivity_over_relaxation_time_1e18_per_ohm_m_s": {"300 K": [4.6, 4.7, 6.4, 39], "600 K": [6.5, 6.4, 7.6, 39], "900 K": [9.4, 9.3, 9.9, 37]}, "conductivity_over_relaxation_time_by_axis_1e18_per_ohm_m_s": {"best conducting": {"300 K": [6.2, 6.3, 9.0, 51], "600 K": [8.5, 8.5, 10, 50], "900 K": [12, 12, 13, 49]}, "second": {"300 K": [3.9, 3.9, 5.9, 36], "600 K": [5.6, 5.5, 6.8, 35], "900 K": [8.5, 8.4, 8.5, 34]}, "third": {"300 K": [3.8, 3.8, 4.5, 31], "600 K": [5.2, 5.3, 5.8, 30], "900 K": [7.4, 7.4, 8.2, 30]}}, "undoped_seebeck_coefficient_microvolt_per_K": {"300 K": 5, "600 K": -7, "900 K": -11}, "undoped_seebeck_coefficient_with_scattering_by_density_of_states_microvolt_per_K": {"300 K": -64, "600 K": -58, "900 K": -49}, "undoped_seebeck_coefficient_by_axis_microvolt_per_K": {"best conducting": {"300 K": 12, "600 K": -1, "900 K": -8}, "second": {"300 K": -17, "600 K": -38, "900 K": -48}, "third": {"300 K": 18, "600 K": 16, "900 K": 26}}, "undoped_conductivity_over_relaxation_time_1e18_per_ohm_m_s": {"300 K": 4.6, "600 K": 6.5, "900 K": 9.4}, "undoped_conductivity_over_relaxation_time_by_axis_1e18_per_ohm_m_s": {"best conducting": {"300 K": 6.2, "600 K": 8.5, "900 K": 12}, "second": {"300 K": 3.9, "600 K": 5.7, "900 K": 8.5}, "third": {"300 K": 3.7, "600 K": 5.2, "900 K": 7.4}}, "undoped_carriers_of_each_sign_per_cm3": {"300 K": 2.9e+19, "600 K": 4.5e+19, "900 K": 7.5e+19}, "fermi_level_below_the_valence_band_top_eV": {"300 K": [0.06, 0.07, 0.13, 0.38], "600 K": [0.04, 0.05, 0.11, 0.37], "900 K": [0.02, 0.03, 0.08, 0.34]}, "conductivity_mass_in_electron_masses": {"300 K": [0.53, 0.54, 0.6, 0.72], "600 K": [0.59, 0.6, 0.62, 0.73], "900 K": [0.65, 0.65, 0.66, 0.76]}, "seebeck_mass_in_electron_masses": {"300 K": [0.62, 0.64, 0.77, 1.4], "600 K": [0.8, 0.8, 0.89, 1.4], "900 K": [0.98, 0.99, 1.0, 1.4]}, "highest_power_factor_over_relaxation_time_1e10_W_per_m_K2_s": {"300 K": 6.6, "600 K": 25, "900 K": 46}, "doping_at_that_power_factor_per_cm3": {"300 K": 1e+21, "600 K": 1e+21, "900 K": 1e+21}, "seebeck_coefficient_at_that_power_factor_microvolt_per_K": {"300 K": 41, "600 K": 80, "900 K": 111}, "with_a_coefficient_of_at_least_100_microvolt_per_K": {"highest_power_factor_over_relaxation_time_1e10_W_per_m_K2_s": {"600 K": 18}, "doping_at_that_power_factor_per_cm3": {"600 K": 4e+20}, "seebeck_coefficient_at_that_power_factor_microvolt_per_K": {"600 K": 100}}, "overlap_of_these_bands_eV": 0.21}, "structure": {"cell": {"a": 8.444, "b": 8.486, "c": 7.312, "beta": 125.16}, "sites": [["Cu", "4b", 0, 0.2371, 0], ["Zn", "2a", 0.48, 0, 0.4782], ["Sn", "2a", 0.0043, 0, 0.483], ["Te", "2a", 0.5993, 0, 0.2122], ["Te", "4b", 0.1306, 0.2619, 0.7618], ["Se", "2a", 0.1218, 0, 0.2209]], "relaxed_in": "r²SCAN+rVV10", "starting_structure": "a calculated one from the Open Quantum Materials Database"}, "ground_state": {"method": "r²SCAN+rVV10", "program": "dft", "energy_above_hull_meV_per_atom": 42, "magnetic_order": "none"}, "notes_on_the_results": {"notes": ["The undoped crystal's own electrons and holes change the coefficient by 10 μV/K or more up to 10²⁰ per cm³ at 300 K, up to 10²⁰ at 600 K and up to 10²⁰ at 900 K, and the second set's often at heavier doping and lower temperature too. Those values, of which some even have their sign reversed, hang on the overlap, and on giving electrons and holes the same relaxation time. r²SCAN can close a real gap. HSE06 gives these bands a gap of 0.27 eV.", "The bands have an overlap of 0.21 eV, against an overlap of 0.11 eV without spin–orbit coupling. A narrow gap or an overlap can change much with the method, and these results with it.", "Within 0.3 eV of their top, the valence bands have maxima at a point near k = (0, 0.06, 0) (one valley, in one spin–orbit branch), at Γ (one valley, in one spin–orbit branch, 0.05 eV lower) and at Γ (one valley, 0.16 eV lower). Here k is in the reciprocal axes of the conventional cell. Valleys with a barrier of under 15 meV between them count as one. Where the coupling parts the spins, a valley that is named for a point may lie beside it.", "If the real crystal has a gap, even HSE06 may leave it too narrow or closed, since the structure was relaxed without one, which can move the bonds that set it.", "The undoped values hang on the overlap, and the coefficient above all on the assumption that electrons and holes have the same relaxation time. At 300 K the two sets disagree even in its sign, so the bands alone don't settle it.", "The highest power factor is sought among the dopings of 10¹⁷ to 10²¹ per cm³ that give the coefficient the carriers' own sign, and leave the Fermi level within 0.5 eV of the overlap. At 300, 600 and 900 K it is still rising at one of those limits. At 300 and 600 K its coefficient is under 100 μV/K in size, so the carriers' own conduction of heat would leave a poor thermoelectric."]}, "run_times": {"this_property": ["r²SCAN single point (8 atoms, 48 k-points): 11 s on 4 vCPUs (AMD EPYC).", "r²SCAN single point (8 atoms, 420 k-points): 19 s on 16 vCPUs (AMD EPYC).", "r²SCAN single point with band energies, 2 runs (8 atoms, 200 k-points): 27 s (bands at 304 k-points) and 44 s (bands at 946 k-points) on 16 vCPUs (AMD EPYC).", "r²SCAN single point with band energies (8 atoms, 200 k-points, bands at 13 k-points): 32 s on 4 vCPUs (Intel Xeon).", "r²SCAN+SOC single point with band energies, 4 runs (8 atoms, 245 k-points): from 54 s (bands at 63 k-points) to 1.8 min (bands at 261 k-points) on 16 vCPUs (AMD EPYC), summing to 5.3 min.", "BoltzTraP2, band interpolation and Boltzmann transport (8 atoms, 10 bands, 561 irreducible k-points): 27 s on 4 vCPUs (AMD EPYC).", "BoltzTraP2, band interpolation and search for valleys (8 atoms, 10 bands, 561 irreducible k-points): 25 s on 4 vCPUs (AMD EPYC).", "Together these used 1.9 vCPU-hours."]}}